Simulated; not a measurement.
{"material": "amorphous SiO₂/largely crystalline HfO₂ with an oxide layer of 75% Zr and 25% Pm", "family": "dipole layers between amorphous silica and largely crystalline hafnia", "design": {"dopant": "Zr", "codopant": "Pm", "share": 25}, "added_cations_1e14_per_cm2": {"Pm": 1.81, "Zr": 5.44}, "method": "Learned potentials made this structure. NEP89 quenched the two films, and PET-MAD relaxed them, and then, with every mass set to 25 u, melted the middle of the stack at 5000 K, held it at 3200 K for 4.5 ps, cooled it to 1400 K in 9 ps and then to 100 K, and relaxed it. r²SCAN in our DFT code at 500 eV (PAW, Γ point, dipole correction) then relaxed it for up to 12 steps, towards 0.12 eV/Å. Atoms tagged 0 stayed where the potentials put them, and those tagged 2 moved as one body. The undoped stacks' and crystalline oxides' values were calculated beforehand in our DFT code, with the same PAW files. A threshold shift is the vacuum step of a blank, which is the same stack with a layer of HfO₂, less this stack's. The learned potential is poor for open 4f shells, so it melted La in place of Pm, and only the DFT relaxation tells the two apart. There Pm is trivalent, with its 4f electrons held in the core, so their levels are left out of the gap.", "check_against_measurements": "This method missed its check: for six elements, differences between mean shifts were 0.32 V off, where 0.25 was allowed and predicting no change gives 0.44. That supports a large change's direction, and not its size. The other quantities are unchecked. No measured shift was compared for Pm. No measured shift was compared for Zr.", "limits": "There is no silicon channel, gate metal or fixed charge, and the layer was put at the interface by hand. The potentials have no explicit long-range electrostatics. PET-MAD's energies favour large dipoles more than r²SCAN's do, so it probably exaggerates differences between layers. The slab's free faces can set its gap. The melt's height is fixed by an assumed volume for each oxide, which the added thickness mostly repeats.", "note": "This is one small glass. Its step scatters from glass to glass by 0.6 to 1.2 V, depending on the layer, so only the mean of many is a prediction. A state's shares are as our DFT code divides it among the atoms, and another division would give other shares.", "caution": "Some of these results are doubtful; see the notes after them.", "zero_of_the_shifts": "The blank only adds HfO₂ to HfO₂, which should shift nothing, yet its vacuum step lies 0.26 ± 0.05 V from that of the stack with no layer, for an unknown cause. So the zero of these shifts is unsure by about that much, and those from the blank were mostly more negative than the measured ones. This layer's mean shift is negative from the blank and positive from the stack with no layer, so the calculation doesn't show which way it moves a threshold.", "threshold_shift_of_all_cells_V": {"mean": -0.224, "standard_error": 0.069, "cells": 126, "mean_from_the_stack_with_no_layer": 0.037}, "r2SCAN": {"vacuum_step_hafnia_less_silica_eV": -0.946, "slab_gap_eV": 3.82, "highest_filled_state_shares": {"O": 0.95, "Si": 0.0, "Hf": 0.04, "Zr": 0.0, "Pm": 0.0}, "lowest_empty_state_shares": {"O": 0.32, "Si": 0.02, "Hf": 0.02, "Zr": 0.64, "Pm": 0.0}, "threshold_shift_V": -0.225, "largest_force_left_eV_per_angstrom": 0.107, "dopants": {"Pm": {"effective_coordination_number": 6.93, "oxygen_bond_angstrom": 2.458, "share_of_its_oxygens_on_Si": 0.4, "share_of_its_oxygens_on_Hf": 0.73}, "Zr": {"effective_coordination_number": 5.16, "oxygen_bond_angstrom": 2.083, "share_of_its_oxygens_on_Si": 0.38, "share_of_its_oxygens_on_Hf": 0.58}}, "Si_O_Si_bridges": 41, "oxygens_on_one_Si": 14, "O_O_bonds": 0}, "structure_from_the_learned_potentials": {"cell_angstrom": [10.5, 10.5, 29.0], "elements": "O O O O O Si Si O O O O O O O Si O O Si O O O Si Si Si Si O O Si O O O Si O Si O O O O O O O Si O O O Si O Si O O Si Si O O Si O Si O O Si Si O O O Si O Si O O Si O Si Hf Hf Hf Hf Hf O O O O Hf O O Hf O Hf Hf Hf O O O O Hf O Hf O O O O O O O O O O O O O O O Hf Hf O Hf O Hf O O O Hf O Hf O O O O Hf O Hf O Hf Hf Hf O O O O O O O O O Hf O Zr O O O O O Zr Pm Zr O O O O O Pm Zr O Zr O Zr O O", "tags": "11101111001111100001111010001011000001101101100001000001001011000110000121212121212221212211122211122221221121121221221211112211111121221221221111111111111111111111111", "positions_angstrom": [[2.816, 8.308, 10.718], [4.836, 10.049, 11.42], [4.065, 2.423, 9.902], [6.349, 4.383, 5.649], [7.055, 8.838, 9.315], [4.084, 8.62, 11.739], [2.876, 3.304, 10.606], [5.174, 7.5, 11.367], [3.03, 7.819, 6.002], [0.044, 4.913, 8.38], [10.304, 0.408, 9.713], [5.693, 2.608, 12.581], [7.808, 9.396, 11.842], [4.8, 2.921, 15.428], [0.529, 2.105, 13.47], [4.617, 9.996, 6.17], [5.6, 1.878, 5.656], [1.66, 4.864, 8.436], [2.139, 3.711, 7.404], [3.221, 3.488, 12.16], [7.684, 6.914, 11.079], [6.348, 4.141, 12.516], [2.51, 9.141, 9.343], [7.954, 4.515, 5.914], [6.147, 6.425, 10.704], [3.749, 8.804, 8.35], [10.024, 2.492, 7.335], [2.183, 3.877, 5.783], [5.665, 5.023, 11.336], [4.959, 3.397, 7.729], [0.189, 3.544, 16.213], [7.966, 2.775, 10.728], [3.728, 3.622, 5.353], [8.817, 10.15, 6.05], [9.662, 0.844, 5.318], [1.021, 2.878, 5.188], [1.15, 9.013, 8.348], [6.632, 2.753, 9.794], [6.192, 6.421, 9.081], [2.187, 6.271, 7.841], [2.468, 4.673, 9.828], [1.052, 4.997, 16.423], [5.723, 0.973, 8.128], [9.534, 8.5, 9.919], [0.456, 0.902, 12.173], [6.803, 7.678, 8.2], [1.872, 5.429, 5.374], [10.202, 9.527, 8.832], [5.679, 7.827, 7.031], [8.825, 10.186, 16.491], [5.149, 3.364, 6.101], [10.038, 2.383, 5.707], [9.385, 9.998, 7.551], [8.171, 4.303, 7.529], [5.798, 0.552, 6.546], [2.306, 0.114, 10.05], [9.48, 3.697, 8.277], [8.848, 3.365, 5.167], [8.018, 1.358, 11.493], [4.233, 8.568, 6.836], [8.039, 8.42, 10.569], [9.186, 3.143, 9.755], [7.244, 10.468, 6.166], [8.555, 5.945, 5.397], [9.135, 7.288, 6.116], [0.241, 6.204, 15.716], [5.341, 2.371, 8.905], [8.223, 7.359, 7.475], [0.26, 7.228, 6.294], [1.817, 6.752, 6.329], [8.934, 8.699, 5.315], [1.028, 0.967, 10.583], [0.916, 1.306, 23.396], [4.935, 4.696, 19.774], [3.511, 3.056, 22.312], [10.115, 8.523, 19.603], [8.759, 6.556, 22.288], [6.136, 2.88, 19.719], [2.395, 4.805, 22.016], [4.273, 4.613, 17.894], [7.64, 4.807, 22.004], [9.785, 1.546, 16.442], [4.882, 3.06, 23.785], [7.324, 10.05, 23.822], [6.176, 1.304, 23.408], [0.845, 1.091, 17.646], [3.512, 6.558, 22.309], [7.541, 3.207, 18.37], [8.757, 10.056, 22.287], [2.068, 3.054, 23.833], [9.782, 8.766, 14.202], [1.004, 10.069, 19.726], [7.424, 0.406, 14.009], [6.176, 4.806, 23.405], [10.126, 3.056, 23.763], [0.921, 4.803, 23.398], [0.896, 2.973, 19.692], [3.616, 1.006, 18.102], [9.422, 6.576, 20.023], [4.921, 1.312, 21.826], [4.922, 8.306, 21.825], [7.325, 6.556, 23.819], [2.067, 6.556, 23.825], [3.713, 10.043, 20.239], [7.641, 8.305, 22.001], [10.168, 1.309, 21.807], [10.098, 1.131, 14.445], [8.855, 3.202, 20.153], [10.169, 8.31, 21.808], [8.959, 4.722, 18.021], [3.685, 3.019, 20.14], [6.178, 8.303, 23.403], [7.646, 6.38, 17.964], [7.324, 3.057, 23.821], [0.92, 8.307, 23.396], [6.692, 4.839, 16.818], [3.51, 10.059, 22.308], [4.88, 10.059, 23.78], [4.538, 6.955, 15.621], [2.066, 10.057, 23.829], [2.254, 9.888, 17.986], [6.763, 5.318, 19.399], [4.937, 1.2, 19.621], [8.959, 10.084, 20.105], [10.127, 6.557, 23.763], [4.88, 6.558, 23.785], [5.881, 9.822, 16.183], [4.77, 8.348, 19.632], [2.542, 9.673, 15.967], [3.84, 2.408, 13.743], [4.842, 0.664, 14.025], [10.232, 4.675, 19.608], [8.758, 3.057, 22.288], [10.325, 1.268, 19.686], [2.393, 1.308, 22.013], [10.169, 4.804, 21.81], [7.978, 2.556, 15.907], [2.396, 8.31, 22.015], [4.919, 4.811, 21.825], [4.014, 6.518, 20.185], [10.124, 10.062, 23.762], [7.64, 1.305, 22.01], [6.388, 1.392, 17.653], [7.157, 9.702, 17.808], [1.998, 1.935, 14.103], [4.152, 8.873, 15.282], [6.364, 4.768, 13.987], [6.155, 10.049, 19.515], [1.099, 5.139, 18.081], [1.468, 2.49, 10.441], [7.852, 3.9, 11.919], [6.27, 1.348, 15.623], [8.734, 4.694, 14.914], [9.173, 10.254, 13.203], [10.318, 3.493, 13.33], [6.225, 7.85, 18.234], [8.672, 8.248, 18.121], [2.567, 4.669, 15.912], [0.633, 8.465, 17.75], [2.476, 3.0, 17.94], [6.254, 0.572, 12.326], [8.267, 6.876, 16.02], [4.804, 5.063, 16.012], [3.751, 8.598, 13.313], [9.809, 8.139, 16.166], [8.911, 1.687, 18.264], [3.601, 8.475, 18.087]]}, "structure_after_r2SCAN": {"cell_angstrom": [10.5, 10.5, 29.0], "elements": "O O O O O Si Si O O O O O O O Si O O Si O O O Si Si Si Si O O Si O O O Si O Si O O O O O O O Si O O O Si O Si O O Si Si O O Si O Si O O Si Si O O O Si O Si O O Si O Si Hf Hf Hf Hf Hf O O O O Hf O O Hf O Hf Hf Hf O O O O Hf O Hf O O O O O O O O O O O O O O O Hf Hf O Hf O Hf O O O Hf O Hf O O O O Hf O Hf O Hf Hf Hf O O O O O O O O O Hf O Zr O O O O O Zr Pm Zr O O O O O Pm Zr O Zr O Zr O O", "tags": "11101111001111100001111010001011000001101101100001000001001011000110000121212121212221212211122211122221221121121221221211112211111121221221221111111111111111111111111", "positions_angstrom": [[2.732, 8.288, 10.704], [4.847, 9.884, 11.302], [4.097, 2.425, 9.886], [6.349, 4.383, 5.649], [7.038, 8.817, 9.319], [4.059, 8.487, 11.685], [2.894, 3.31, 10.55], [5.072, 7.321, 11.224], [3.03, 7.819, 6.002], [0.044, 4.913, 8.38], [10.33, 0.412, 9.672], [5.665, 2.459, 12.43], [7.757, 9.282, 11.822], [4.913, 2.719, 15.264], [0.599, 2.16, 13.282], [4.617, 9.996, 6.17], [5.6, 1.878, 5.656], [1.66, 4.864, 8.436], [2.139, 3.711, 7.404], [3.178, 3.369, 12.124], [7.652, 6.826, 11.011], [6.3, 3.985, 12.374], [2.51, 9.13, 9.33], [7.954, 4.515, 5.914], [6.126, 6.313, 10.602], [3.749, 8.804, 8.35], [10.024, 2.492, 7.335], [2.183, 3.877, 5.783], [5.694, 4.866, 11.158], [4.959, 3.397, 7.729], [0.296, 3.449, 15.83], [8.015, 2.676, 10.694], [3.728, 3.622, 5.353], [8.817, 10.15, 6.05], [9.662, 0.844, 5.318], [1.021, 2.878, 5.188], [1.15, 9.013, 8.348], [6.685, 2.697, 9.755], [6.219, 6.36, 8.988], [2.187, 6.271, 7.841], [2.514, 4.708, 9.811], [1.232, 4.843, 15.997], [5.723, 0.973, 8.128], [9.524, 8.504, 9.924], [0.587, 0.955, 12.022], [6.803, 7.678, 8.2], [1.872, 5.429, 5.374], [10.202, 9.527, 8.832], [5.679, 7.827, 7.031], [9.015, 10.112, 16.183], [5.149, 3.364, 6.101], [10.038, 2.383, 5.707], [9.385, 9.998, 7.551], [8.171, 4.303, 7.529], [5.798, 0.552, 6.546], [2.371, 0.136, 9.958], [9.48, 3.697, 8.277], [8.848, 3.365, 5.167], [8.094, 1.219, 11.368], [4.233, 8.568, 6.836], [8.023, 8.34, 10.548], [9.222, 3.136, 9.753], [7.244, 10.468, 6.166], [8.555, 5.945, 5.397], [9.135, 7.288, 6.116], [0.458, 6.078, 15.302], [5.363, 2.37, 8.897], [8.223, 7.359, 7.475], [0.26, 7.228, 6.294], [1.817, 6.752, 6.329], [8.934, 8.699, 5.315], [1.099, 1.003, 10.444], [1.021, 1.194, 22.94], [5.08, 4.598, 19.335], [3.615, 2.944, 21.855], [10.286, 8.392, 19.157], [8.864, 6.444, 21.832], [6.269, 2.809, 19.389], [2.499, 4.692, 21.56], [4.417, 4.434, 17.495], [7.744, 4.695, 21.547], [9.923, 1.436, 16.148], [4.986, 2.948, 23.329], [7.428, 9.938, 23.365], [6.28, 1.192, 22.951], [1.031, 1.032, 17.319], [3.616, 6.446, 21.852], [7.668, 3.146, 18.004], [8.862, 9.944, 21.831], [2.173, 2.941, 23.376], [10.004, 8.8, 13.886], [1.11, 9.968, 19.381], [7.492, 0.348, 13.829], [6.281, 4.694, 22.949], [10.23, 2.943, 23.307], [1.025, 4.691, 22.942], [1.05, 2.888, 19.292], [3.788, 0.976, 17.662], [9.537, 6.459, 19.58], [5.026, 1.2, 21.37], [5.026, 8.194, 21.368], [7.429, 6.444, 23.363], [2.171, 6.444, 23.369], [3.76, 9.908, 19.723], [7.745, 8.193, 21.544], [10.273, 1.197, 21.35], [9.989, 1.261, 14.119], [9.002, 3.14, 19.725], [10.273, 8.198, 21.352], [9.139, 4.619, 17.572], [3.8, 2.922, 19.691], [6.282, 8.191, 22.947], [7.825, 6.27, 17.532], [7.429, 2.945, 23.365], [1.025, 8.195, 22.94], [6.866, 4.758, 16.427], [3.614, 9.947, 21.852], [4.985, 9.947, 23.324], [4.704, 6.84, 15.416], [2.17, 9.944, 23.373], [2.435, 9.854, 17.681], [6.927, 5.162, 18.937], [5.108, 1.131, 19.183], [9.021, 9.92, 19.544], [10.232, 6.445, 23.306], [4.985, 6.445, 23.328], [6.096, 9.728, 16.019], [4.917, 8.254, 19.184], [2.621, 9.699, 15.669], [3.841, 2.23, 13.673], [4.893, 0.496, 13.878], [10.395, 4.582, 19.166], [8.862, 2.945, 21.832], [10.5, 1.188, 19.278], [2.497, 1.196, 21.557], [10.273, 4.692, 21.354], [8.082, 2.497, 15.699], [2.5, 8.198, 21.559], [5.023, 4.698, 21.369], [4.127, 6.432, 19.715], [10.229, 9.95, 23.306], [7.744, 1.193, 21.554], [6.562, 1.29, 17.452], [7.464, 9.629, 17.639], [1.98, 1.832, 14.059], [4.292, 8.792, 15.24], [6.247, 4.674, 13.804], [6.259, 9.944, 19.234], [1.296, 5.016, 17.655], [1.494, 2.524, 10.216], [7.857, 3.747, 11.933], [6.39, 1.207, 15.426], [8.881, 4.537, 14.7], [9.258, 10.279, 12.942], [10.472, 3.576, 13.064], [6.504, 7.775, 17.985], [8.924, 8.08, 17.629], [2.73, 4.431, 15.488], [0.878, 8.341, 17.388], [2.635, 2.924, 17.604], [6.247, 0.416, 12.206], [8.488, 6.713, 15.574], [4.97, 4.947, 15.616], [3.819, 8.453, 13.258], [10.054, 7.977, 15.754], [9.052, 1.589, 17.927], [3.912, 8.493, 17.496]]}, "notes_on_the_results": {"known_limit": "Where our DFT code holds a lanthanide's 4f shell in the core, it uses pslibrary's PAW files with an added f projector. That projector was set by agreement with VASP, so a repeat in VASP isn't wholly independent. "}, "run_times": ["melt and quench of 2 cells with the learned potential PET-MAD, 64 runs (167 atoms): 2,367 to 5,759 s each on 4 vCPUs (AMD EPYC, Intel Xeon).", "r²SCAN relaxation in our DFT code, 127 runs (167 atoms): 127 to 958 s each on 16 vCPUs (AMD EPYC, Intel Xeon).", "HSE06 single point in our DFT code, 4 runs (167 atoms): 510 to 1,216 s each on 16 vCPUs (AMD EPYC, Intel Xeon)."]}